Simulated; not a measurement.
{"formula": "Cs2RbMgF6", "space_group": "Fm-3m", "property": "orbital make-up of the electronic states", "method": {"name": "r²SCAN, with Löwdin's projections of the states", "program": "our DFT code", "known_error": "In our tests on 61 crystals, our DFT code and VASP agreed within 0.05 eV on a centre and 1 point on a share nine times in ten, but another choice of orbitals often changes a share by 10 to 60% of itself, and typically moves a centre by 0.1 eV, or by 0.3 for an early metal's d and 0.7 for a metal's p."}, "notes": ["Our DFT code projects the states on free atoms' orbitals, made orthogonal by Löwdin's method, and our own script averages over energy, so counts and shares are approximate.", "A shell's centre is the mean energy of the middle 80% of its filled states, over all its element's atoms, and its marks are the means around their 10% and 90% points. Its count includes its share of the bonds, so a formally empty shell has one too.", "What a shell has below the lowest energy that is counted, as in the 2s bands of N, O and F, is left out, so its count can be short.", "Energies are from the valence-band top, and states are counted down to −12 eV, or −17 for Cs 5p and Rb 4p. A shell may have gaps between its marks, so its centre is a mean and needn't be a level. Weight in a distant band can pull a mark far out, and the centre too.", "The shares of the highest filled and the lowest empty state are means over any states that are degenerate with them. Those within 0.3 eV can differ, since a flatter band nearby can outweigh that state.", "The rest of the states lies in shells that aren't named, such as most elements' outer s, or in no orbital, as between the atoms. Most metals' empty p shells aren't projected on, so their neighbours' counts and shares take in part of that weight.", "The empty d shell of Cs isn't projected on, so the other atoms' shares take in part of that weight.", "These states are calculated without spin–orbit coupling, which would split Cs 5p and Rb 4p.", "The remaining notes are on the crystal's structure and ground state.", "By the formula's charges, its anions' p bands have holes, which r²SCAN tends to spread too far. A real crystal would probably trap those, on single anions or between two, and so have a wider gap.", "r²SCAN can choose the wrong magnetic order, or give one to a crystal that really has none."], "caution": "The crystal's structure or ground state is in some doubt; see the notes after the results.", "structure": {"cell": {"a": 9.276}, "sites": [["Cs", "8c", 0.25, 0.25, 0.25], ["Rb", "4a", 0, 0, 0], ["Mg", "4b", 0.5, 0.5, 0.5], ["F", "24e", 0.2879, 0, 0]], "relaxed_in": "r²SCAN", "starting_structure": "a calculated one from the Alexandria database"}, "values": {"filled_shells": {"Cs 5p": {"electrons_per_atom": 5.9, "centre_eV": -4.77, "lower_mark_eV": -4.9, "upper_mark_eV": -4.3}, "Rb 4p": {"electrons_per_atom": 6.0, "centre_eV": -6.79, "lower_mark_eV": -6.8, "upper_mark_eV": -5.9}, "F 2p": {"electrons_per_atom": 5.9, "centre_eV": -0.9, "lower_mark_eV": -1.8, "upper_mark_eV": -0.2}}, "shares_within_0.3_eV_of_the_valence_band_top_percent": {"F 2p": 98, "the rest": 2}, "shares_within_0.3_eV_of_the_conduction_band_bottom_percent": {"F 2p": 99, "the rest": 1}, "shares_of_the_highest_filled_state_percent": {"F 2p": 99, "the rest": 1}, "shares_of_the_lowest_empty_state_percent": {"F 2p": 99, "the rest": 1}}, "ground_state": {"method": "r²SCAN", "program": "our DFT code", "energy_above_hull_meV_per_atom": 67, "magnetic_order": "antiferromagnetic", "kind_of_order_is_decided_in_this_method": false}, "notes_on_the_results": {"notes": ["The remaining notes are on the crystal's structure and ground state.", "The magnetic order is undecided, since the lowest states are too close to rank with confidence.", "In its magnetic order, a distortion strains the crystal by up to 0.7%, which is averaged out in the structure that is given."]}, "run_times": {"this_property": ["Our DFT code, r²SCAN single point with density of states (20 atoms, 7×7×7 k-mesh, 10×10×10 k-mesh for the density of states, spin-polarised): 74 s on 16 vCPUs (Intel Xeon)."]}}